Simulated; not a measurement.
{"formula": "TiMnFe2Ir2Al2", "space_group": "C2", "property": "relaxed structure and formation energy", "method": {"name": "r²SCAN", "program": "dft", "known_error": "On magnetic metals in our tests, it missed measured formation enthalpies by 0.08 eV per atom and volumes by 2% on average. Its competing phases and elements may have used any of our builds. Put on one zero, their energies agreed within 0.13 meV per atom in nine of ten, but about one magnetic run in fifty ended in another state."}, "notes": ["A learned potential took the relaxation's first steps, and DFT finished it. No distortion of lower symmetry was looked for, except any that an order of spins or orbitals brings, so the crystal may be unstable against one.", "The values with spin–orbit coupling rest on a further run, with no atom moved and the spins started along c. All the others leave it out.", "The hull is built from a list of measured and predicted phases of these elements, in the same method. Most of those were relaxed by a learned potential and then loosely by DFT, which in a few left the potential's cell as it was.", "In our tests the cohesive energies of 22 transition metals missed by 0.4 eV per atom on average, and a compound carries its elements' errors in proportion.", "The states at the Fermi level are averaged over about 0.1 eV.", "A label such as Al1 counts that element's sites, in the structure's order.", "Our list of phases has no other structure of this formula, so none was compared.", "r²SCAN puts the magnetic metals Cr, Fe and Co too low in energy beside many of their compounds, so one that has been made can seem unstable, most of all where that element is among its competing phases. In our tests, the formation energies of CoSb, Co₂P, Zr₂Co, HfCo₂, FeGe, FeSi and Cr₃Si lay about 0.1 to 0.2 eV per atom above measured ones, but those of Pt's alloys with Cr or Fe (CrPt₃, FePt, FePt₃ and Fe₃Pt) lay about as far below.", "r²SCAN can give a metal moments that are too large, or that the real one lacks, and can choose the wrong order."], "values": {"formation_energy_eV_per_atom": -0.597, "energy_above_hull_meV_per_atom": 67, "cohesive_energy_eV_per_atom": 5.43, "band_gap_eV": 0.0, "states_at_fermi_level_per_eV_per_atom": 0.44, "unenhanced_sommerfeld_coefficient_mJ_per_K2_per_mol_of_atoms": 1.04, "density_g_per_cm3": 10.12, "volume_Å3_per_atom": 13.39, "magnetic_order": "antiferromagnetic", "kind_of_order_is_decided_in_this_method": true, "net_moment_μB_per_formula_unit": 0.0, "formation_energy_with_spin_orbit_eV_per_atom": -0.592, "band_gap_with_spin_orbit_eV": 0.0, "states_at_fermi_level_with_spin_orbit_per_eV_per_atom": 0.44, "dimensions_of_bonding": 3, "is_polar": false, "nearest_neighbours_Å": {"Fe–Al": 2.56, "Mn–Fe": 2.56, "Ti–Ir": 2.58}, "neighbours": {"Ti": "4 Ir (2 at 2.58 and 2 at 2.62 Å), 4 Fe (2 at 2.62 and 2 at 2.63 Å) and 4 Al (2 at 2.92 and 2 at 2.94 Å)", "Mn": "4 Fe at 2.56 Å, 4 Ir (2 at 2.58 and 2 at 2.60 Å) and 4 Al (2 at 2.92 and 2 at 2.94 Å)", "Fe": "4 Al (2 at 2.56, 1 at 2.58 and 1 at 2.67 Å), 2 Mn at 2.56 Å, 2 Ti at 2.62 and 2.63 Å and 4 Ir at 2.86 to 2.98 Å", "Ir": "2 Ti at 2.58 and 2.62 Å, 4 Al (1 at 2.58, 1 at 2.59 and 2 at 2.60 Å), 2 Mn at 2.58 and 2.60 Å and 4 Fe at 2.86 to 2.98 Å", "Al1": "4 Fe (2 at 2.58 and 2 at 2.67 Å), 4 Ir (2 at 2.59 and 2 at 2.60 Å), 2 Mn at 2.92 Å and 2 Ti at 2.94 Å", "Al2": "4 Fe at 2.56 Å, 4 Ir (2 at 2.58 and 2 at 2.60 Å), 2 Ti at 2.92 Å and 2 Mn at 2.94 Å"}, "lowest_mixture_of_other_formulas": [{"formula": "TiFeIrAl", "space_group": "F-43m", "share_of_atoms": 0.5, "formation_energy_eV_per_atom": -0.789, "structure_is_from": "Alexandria"}, {"formula": "Mn3Ir", "space_group": "Pm-3m", "share_of_atoms": 0.143, "formation_energy_eV_per_atom": -0.363, "structure_is_by_analogy": true}, {"formula": "MnIr2Al4", "space_group": "R-3m", "share_of_atoms": 0.125, "formation_energy_eV_per_atom": -0.848, "structure_is_from": "Alexandria"}, {"formula": "Fe", "share_of_atoms": 0.125}, {"formula": "IrAl", "space_group": "Pm-3m", "share_of_atoms": 0.107, "formation_energy_eV_per_atom": -1.037, "structure_is_from": "the Materials Project"}], "energy_above_that_mixture_meV_per_atom": 67}, "structure": {"cell": {"a": 5.881, "b": 6.238, "c": 5.838, "beta": 90.57}, "sites": [["Ti", "2a", 0, 0, 0], ["Mn", "2b", 0, 0.4922, 0.5], ["Fe", "4c", 0.245, 0.7441, 0.2595], ["Ir", "4c", 0.2497, 0.7467, 0.7491], ["Al", "2a", 0, 0.4989, 0], ["Al", "2b", 0, 0.997, 0.5]], "relaxed_in": "r²SCAN", "before_relaxation": {"source": "a calculated one from the Open Quantum Materials Database", "space_group": "P-4m2", "cell": {"a": 4.191, "c": 5.921}, "sites": [["Ti", "1a", 0, 0, 0], ["Mn", "1c", 0.5, 0.5, 0.5], ["Fe", "2g", 0, 0.5, 0.2558], ["Ir", "2g", 0, 0.5, 0.7467], ["Al", "1b", 0.5, 0.5, 0], ["Al", "1d", 0, 0, 0.5]]}}, "notes_on_the_results": {"notes": ["The crystal's structure is within 0.1 Å of space group C222.", "The crystal's relaxation began in space group P-4m2 with 8 atoms in the primitive cell, and didn't keep that symmetry.", "The formation energy is relative to ω-Ti (lower in r²SCAN than its usual form), antiferromagnetic δ-Mn (lower in r²SCAN than its usual form), ferromagnetic bcc Fe, fcc Ir and fcc Al."]}, "run_times": {"relaxation_and_ground_state": ["The learned potential PET-OMat, first guess at the structure, which DFT may not use (8 atoms): 13 s on 4 vCPUs (AMD EPYC).", "r²SCAN single point, 5 runs (8 atoms, spin-polarised): from 19 s to 55 s (both of those: 294 k-points, light settings) on 4 vCPUs, summing to 3.2 min.", "r²SCAN relaxation, 7 runs (spin-polarised): from 15 s (8 atoms, 392 k-points, 7 steps) to 79 s (16 atoms, 200 k-points, 9 steps) on 16 vCPUs, summing to 5.3 min.", "r²SCAN single point, 14 runs (spin-polarised): from 8 s (8 atoms, 294 k-points, light settings) to 53 s (16 atoms, 144 k-points, light settings) on 4 vCPUs, summing to 5.8 min.", "r²SCAN single point, 11 runs (16 atoms, spin-polarised): from 9 s (144 k-points, light settings) to 40 s (432 k-points) on 16 vCPUs, summing to 3.0 min.", "r²SCAN single point with band energies (16 atoms, 432 k-points, bands at 282 k-points, spin-polarised): 81 s on 16 vCPUs (AMD EPYC).", "r²SCAN single point with density of states (16 atoms, 5×5×5 k-mesh, 10×10×10 k-mesh for the density of states, spin-polarised): 37 s on 16 vCPUs (AMD EPYC).", "r²SCAN+SOC single point with density of states (16 atoms, 5×5×5 k-mesh, 10×10×10 k-mesh for the density of states): 1.7 min on 16 vCPUs (AMD EPYC).", "Together these used 3.8 vCPU-hours."]}}